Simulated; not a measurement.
{"formula": "Ca4Pd3", "space_group": "R-3m", "property": "optical response and colour of a metal", "method": {"name": "r²SCAN", "program": "dft", "known_error": "In our tests on 21 metals, its reflectance near 633 nm missed the measured one by 4 percentage points in the median, but by 19 to 28 in copper, TiN and AuAl₂, and in an earlier test by 38 in VN."}, "notes": ["The spectrum is that of independent particles, without local fields or spin–orbit coupling. The free electrons' damping isn't calculated, but taken as 0.1 eV. The transitions between bands are smeared by 0.1 eV, and their lifetimes, which would smooth peaks and dips, are left out.", "A reflectance is a flat surface's at normal incidence, and the colour is that of its mirror reflection in daylight. They and ε are means over polarisations. The film is free-standing and has that mean ε, and the sunlight is AM1.5G. The sphere is far smaller than the wavelength, and a value for a range is a mean over photon energy.", "The lowest plasmon is taken as the first energy at which ε₁ rises through zero with an ε₂ under 2, or under 5 if that zero is sharp. The strongest peak of energy loss can lie far higher. Over 8 eV ε₁ often grazes zero, so the plasmon can be many eV wide, and another zero could have counted. Its energy hasn't been tested against measurement."], "caution": "The crystal's structure or ground state is in some doubt; see the notes after the results.", "structure": {"cell": {"a": 4.961, "c": 24.299}, "sites": [["Ca", "6c", 0, 0, 0.1246], ["Ca", "6c", 0, 0, 0.3749], ["Pd", "3a", 0, 0, 0], ["Pd", "6c", 0, 0, 0.252]], "relaxed_in": "r²SCAN", "starting_structure": "a calculated one from the Alexandria database"}, "values": {"unscreened_plasma_energy_of_free_electrons_eV": 3.22, "polarisation_of_plasmon_and_onset": "none, as they are those of the mean ε", "lowest_plasmon_eV": 9.49, "interband_onset_eV": null, "reflectance_percent": {"450 nm": 48, "550 nm": 63, "633 nm": 66, "650 nm": 67}, "permittivity_at_633_nm": {"ε1": -9.5, "ε2": 11}, "interband_ε2": {"0.5 eV": 32, "0.75 eV": 44, "1 eV": 53, "1.25 eV": 31, "1.5 eV": 21, "2 eV": 10, "3 eV": 5.3, "5 eV": 4.0}, "plasmonic_quality_−ε1/ε2_at_633_nm": 0.87, "colour_CIELAB": {"L*": 83, "a*": -3, "b*": 13, "C*": 13}, "sunlight_absorbed_by_an_opaque_piece_percent": 37, "daylight_through_a_10_nm_film_percent": 42, "width_of_hyperbolic_range_eV": 0.0, "absorption_of_a_small_sphere_in_water_um2_per_um3": {"400 to 700 nm": 36, "700 to 1350 nm": 5.0}, "mean_interband_ε2_from_800_to_2500_nm": 38}, "ground_state": {"method": "r²SCAN", "program": "dft", "energy_above_hull_meV_per_atom": 34, "magnetic_order": "none"}, "notes_on_the_results": {"notes": ["The mean ε₁ first rises through zero at 0.51 eV, but with an ε₂ of 40 that is too damped to count as a plasmon. The lowest zero that is sharp, or has little loss, is the plasmon at 9.49 eV.", "Up to 8 eV, the mean ε₂ of the transitions between bands has local peaks of 51 at 1.0 eV and 5.1 at 6.0 eV. It is already over 1 at 0.3 eV, the lowest energy that is looked at, so no onset is given. A clear window, in which it stays under 1 just above the plasmon, is looked for only where the plasmon lies under 5 eV.", "Between 0.5 and 5 eV, a small sphere of it in water absorbs with its most prominent peak at 3.64 eV, where its cross-section for each volume is 76 μm² per μm³ and ε is −1.6 + 3.4i for the polarisation that absorbs most. The sphere's plasmon needs ε₁ near −3.5 and a small ε₂.", "From 6.42 eV to 6.61 eV, ε₁ is negative for one polarisation and positive for another, and that is the widest of several such stretches. But to count as hyperbolic it has to be larger in size than ε₂ in both, and no such range is 0.05 eV wide. Within that stretch it comes nearest at 6.52 eV, where ε is 0.24 + 4.1i across c and −0.32 + 4.3i along c.", "The remaining notes are on the crystal's structure and ground state.", "Another structure of this formula, one built by analogy with a form of Ca₄Rh₃, in space group C2/c, lies 29 meV per atom below the crystal."]}, "run_times": {"this_property": ["r²SCAN single point with independent-particle optics (7 atoms, 392 k-points, 133 bands, k·p interpolation between the k-points): 62 s on 4 vCPUs (AMD EPYC)."]}}